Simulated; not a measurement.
{"formula": "BaSrOTe", "space_group": "P4/nmm", "property": "Bader charges", "method": {"name": "r²SCAN+rVV10, with Bader's analysis of the density", "program": "our DFT code", "known_error": "In our tests on over 100 crystals, our DFT code's and VASP's mean charges of an element differed by 0.01 e in the median, and by about 0.3 e at most, in perchlorates, where our DFT code's match a calculation with all the electrons."}, "notes": ["A Bader charge is not an oxidation state: in a salt it's usually smaller, and in an alloy it also counts how the atoms share the space.", "Our own script averages the atoms' charges, and gives any maximum of the density on a bond between two like atoms of a non-metal or metalloid to those atoms.", "The values leave out spin–orbit coupling.", "The remaining notes are on the crystal's structure and ground state.", "The gap in r²SCAN+rVV10 is typically 20 to 30% too narrow, by our tests.", "With spin–orbit coupling a gap in r²SCAN+rVV10 is usually too narrow, so it needn't be nearer the real one than the gap without."], "structure": {"origin_choice": 2, "cell": {"a": 4.876, "c": 9.832}, "sites": [["Ba", "2c", 0.25, 0.25, 0.3284], ["Sr", "2a", 0.75, 0.25, 0], ["O", "2c", 0.25, 0.25, 0.0764], ["Te", "2c", 0.25, 0.25, 0.706]], "relaxed_in": "r²SCAN+rVV10", "starting_structure": "a calculated one from the Open Quantum Materials Database"}, "values": {"mean_charges_e": {"Ba": 1.39, "Sr": 1.53, "O": -1.5, "Te": -1.42}, "mean_basin_volumes_Å3": {"Ba": 28.7, "Sr": 18.4, "O": 17.0, "Te": 52.7}}, "ground_state": {"method": "r²SCAN+rVV10", "program": "our DFT code", "energy_above_hull_meV_per_atom": 46, "magnetic_order": "none"}, "run_times": {"this_property": ["Our DFT code, r²SCAN+rVV10 single point with Bader charges (8 atoms, 192 k-points): 14 s on 4 vCPUs (AMD EPYC)."]}}